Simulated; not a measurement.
{"formula": "LuCu2Si2", "space_group": "I4/mmm", "property": "Bader charges", "method": {"name": "r²SCAN, with Bader's analysis of the density", "program": "our DFT code", "known_error": "In our tests on over 100 crystals, our DFT code's and VASP's mean charges of an element differed by 0.01 e in the median, and by about 0.3 e at most, in perchlorates, where our DFT code's match a calculation with all the electrons."}, "notes": ["A Bader charge is not an oxidation state: in a salt it's usually smaller, and in an alloy it also counts how the atoms share the space.", "Our own script averages the atoms' charges, and gives any maximum of the density on a bond between two like atoms of a non-metal or metalloid to those atoms.", "Electrons between the atoms, as in an electride, count as an atom's unless the density has a maximum there."], "structure": {"cell": {"a": 3.889, "c": 9.936}, "sites": [["Lu", "2a", 0, 0, 0], ["Cu", "4d", 0, 0.5, 0.25], ["Si", "4e", 0, 0, 0.3837]], "relaxed_in": "r²SCAN", "starting_structure": "a calculated one from the Materials Project"}, "values": {"mean_charges_e": {"Lu": 1.68, "Cu": -0.32, "Si": -0.52}, "mean_basin_volumes_Å3": {"Lu": 14.3, "Cu": 13.6, "Si": 16.9}}, "ground_state": {"method": "r²SCAN", "program": "our DFT code", "energy_above_hull_meV_per_atom": 0, "magnetic_order": "none"}, "run_times": {"this_property": ["Our DFT code, r²SCAN single point with Bader charges (5 atoms, 1,125 k-points): 18 s on 4 vCPUs (AMD EPYC)."]}}